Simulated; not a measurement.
{"formula": "Ca3Au4Zn7", "space_group": "C2/m", "property": "Mössbauer parameters", "of": {"nucleus": "197Au"}, "method": {"name": "r²SCAN", "program": "dft", "known_error": "Those of linear gold(I) were 11 to 38% too small, and those of square-planar gold(III) up to 1.9 mm/s off, most of all where the measured one is near zero."}, "notes": ["Spin–orbit coupling is left out, which can move the gradients at and beside Au. In our tests it moved some heavy elements' by next to nothing, and Bi's in Bi₂Se₃ by over half.", "The line was fitted to shifts from −1.47 to +2.45 mm/s, so one outside that range may be further off."], "structure": {"cell": {"a": 15.809, "b": 4.413, "c": 9.194, "beta": 124.34}, "sites": [["Ca", "2a", 0, 0, 0], ["Ca", "4i", 0.2968, 0, 0.294], ["Au", "4i", 0.1235, 0, 0.8412], ["Au", "4i", 0.3393, 0, 0.7046], ["Zn", "2c", 0, 0, 0.5], ["Zn", "4i", 0.1345, 0, 0.4216], ["Zn", "4i", 0.3297, 0, 0.9802], ["Zn", "4i", 0.499, 0, 0.6849]], "relaxed_in": "r²SCAN", "starting_structure": "a calculated one from the Alexandria database"}, "values": {"sites": {"Au1": {"isomer_shift_mm_per_s": null, "quadrupole_splitting_mm_per_s": 2.85, "Vzz_1e21_V_per_m2": 26.3, "asymmetry": 0.37, "Vzz_axis": "at 79° to its shortest bond (to Zn)"}, "Au2": {"isomer_shift_mm_per_s": null, "quadrupole_splitting_mm_per_s": -2.12, "Vzz_1e21_V_per_m2": -19.1, "asymmetry": 0.55, "Vzz_axis": "at 23° to its shortest bond (to Zn)"}}}, "ground_state": {"method": "r²SCAN", "program": "dft", "energy_above_hull_meV_per_atom": 4, "magnetic_order": "none"}, "notes_on_the_results": {"notes": ["The parameters are for atoms at rest. Velocities are for the γ ray of 77.3 keV. The splitting has the sign of eQVzz, for the ground level's tabulated quadrupole moment Q of +547 mb (Stone, IAEA, INDC(NDS)-0833, 2021). A site's number counts its element's sites in the structure's order.", "At Au1 the isomer shift comes out as +5.04 mm/s.", "At Au2 the isomer shift comes out as +4.98 mm/s.", "By Löwdin's projections in the DFT code, Au1's d orbitals hold 9.74 electrons, and dxy + dx²−y² − (dxz + dyz)/2 − dz² is −0.01, with z along the axis of Vzz; Au2's d orbitals hold 9.74 electrons, and dxy + dx²−y² − (dxz + dyz)/2 − dz² is +0.01, with z along the axis of Vzz. These counts move charge from anions to cations, so they compare only between sites with like neighbours, and to about 0.03 electron. A positive imbalance makes Vzz more positive, but uneven p orbitals, which aren't counted, often outweigh it.", "The isomer shift is against a source in Pt, from the density at the nucleus by a straight line that is fitted to the measured shifts of 12 sites. It misses those by nearly a fifth of their range, so the shift isn't given as a value."]}, "run_times": {"this_property": ["r²SCAN single point with electric field gradients (14 atoms, 756 k-points): 56 s on 16 vCPUs (Intel Xeon).", "r²SCAN single point with electric field gradients on a coarser k-mesh as a check (14 atoms, 360 k-points): 1.9 min on 4 vCPUs (Intel Xeon).", "r²SCAN single point (14 atoms, 360 k-points): 26 s on 16 vCPUs (AMD EPYC).", "Together these used 30 vCPU-minutes."]}}